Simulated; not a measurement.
{"formula": "Ta3Pd2", "space_group": "I4/mmm", "property": "surface energy and work function", "of": {"face": "(1 0 1)", "terminations": ["Ta, with Pd at 0.64 Å, Ta at 1.26 Å and Ta at 1.95 Å beneath it as cut", "Pd, with Ta at 0.62 Å and Ta at 1.31 Å beneath it as cut"]}, "method": {"name": "r²SCAN on a slab", "program": "dft", "known_error": "In our r²SCAN tests, work functions were 0.2 eV too low on average and up to 0.7 (37 faces of 16 crystals), and five elements' mean surface energies within 21% of measurement; compounds' are untested."}, "notes": ["The surface stress is rough: in our test on one face of a metal, it went from 0.8 to 1.9 N/m with the mesh and the thickness.", "The cut breaks 26.9 Ta–Ta (2.86 to 3.28 Å), 19.2 Ta–Pd (2.71 to 3.08 Å) and 7.7 Pd–Pd (2.82 Å) bonds per nm², for the two new faces together.", "The slab's two sides differ, so its energy and stress are their means, and any pair of numbers is in the order of the terminations.", "The slab is bare and stoichiometric. A learned potential (PET-OMat) chose its cut and starting positions, from which r²SCAN relaxed it, with its middle held. A reconstruction may have been missed, and no other thickness was tried.", "The values leave out spin–orbit coupling."], "structure": {"cell": {"a": 3.279, "c": 15.525}, "sites": [["Ta", "2a", 0, 0, 0], ["Ta", "4e", 0, 0, 0.3923], ["Pd", "4e", 0, 0, 0.1984]], "relaxed_in": "r²SCAN", "starting_structure": "a calculated one from the Open Quantum Materials Database", "slab": {"atoms": 25, "thickness_A": 16.0, "surface_cell": {"a": 3.28, "b": 8.1, "gamma": 101.7}}}, "values": {"mean_surface_energy_J_per_m2": 2.74, "work_function_eV": [3.81, 4.23], "mean_tensile_surface_stress_averaged_over_directions_N_per_m": 2.5, "outer_atoms_move_out_from_slab_middle_A": [{"Ta": -0.2}, {"Pd": -0.03}]}, "ground_state": {"method": "r²SCAN", "program": "dft", "energy_above_hull_meV_per_atom": 2, "magnetic_order": "none"}, "notes_on_the_results": {"notes": ["Another cut of this face gives 2.72 J/m²."]}, "run_times": {"this_property": ["The learned potential PET-OMat, first guess at the structure, which DFT may not use (5 atoms): 7 s on 4 vCPUs (Intel Xeon).", "The learned potential PET-OMat, screening and relaxations of candidate slabs, 3 runs (at most 112 atoms): from 29 s (1 face) to 78 s (14 faces) on 16 vCPUs, summing to 2.7 min.", "r²SCAN relaxation in a fixed cell, 5 runs (cell with vacuum): from 10 s (10 atoms, 121 k-points, 5 steps) to 2.4 min (30 atoms, 44 k-points, 7 steps) on 16 vCPUs (Intel Xeon), summing to 8.7 min.", "r²SCAN single point, 4 runs: from 43 s (10 atoms, 289 k-points, cell with vacuum) to 1.9 min (5 atoms, 2,499 k-points) on 4 vCPUs (Intel Xeon), summing to 5.5 min.", "r²SCAN single point, 6 runs: from 28 s (10 atoms, 1,224 k-points) to 2.1 min (60 atoms, 51 k-points, cell with vacuum) on 16 vCPUs, summing to 7.2 min.", "Together these used 5.3 vCPU-hours.", "These runs were for 5 cuts of its faces together."]}}